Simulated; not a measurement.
{"material": "amorphous SiO₂/largely crystalline HfO₂ with an oxide layer of 50% C and 50% Gd", "family": "dipole layers between amorphous silica and largely crystalline hafnia", "design": {"dopant": "Gd", "codopant": "C", "share": 50}, "added_cations_1e14_per_cm2": {"C": 3.63, "Gd": 3.63}, "method": "Learned potentials made this structure. NEP89 quenched the two films, and PET-MAD relaxed them, and then, with every mass set to 25 u, melted the middle of the stack at 5000 K, held it at 3200 K for 4.5 ps, cooled it to 1400 K in 9 ps and then to 100 K, and relaxed it. r²SCAN in VASP at 420 eV (PAW, Γ point, dipole correction) then relaxed it for up to 12 steps, towards 0.12 eV/Å. Atoms tagged 0 stayed where the potentials put them, and those tagged 2 moved as one body. A threshold shift is the vacuum step of a blank, which is the same stack with a layer of HfO₂, less this stack's. The learned potential is poor for open 4f shells, so it melted Y in place of Gd, and only the DFT relaxation tells the two apart. There Gd is trivalent, with its 4f electrons held in the core, so their levels are left out of the gap. In trials with C alone, no chain of bonds joined the silica to the hafnia in 12 of 16 cells. The shift of such a cell is that of two separate faces with the oxide between them, and not of a bonded gate stack. About half of the carbon was free CO₂. Our DFT code has no PAW file of Eu, Gd or Yb with 4f in the core, so VASP calculated these cells. The undoped ones are our DFT code's.", "check_against_measurements": "This method missed its check: for six elements, differences between mean shifts were 0.32 V off, where 0.25 was allowed and predicting no change gives 0.44. That supports a large change's direction, and not its size. The other quantities are unchecked. No measured shift was compared for C. Measured with Gd alone, in other stacks: about −0.35 V from a cap of unknown dose, though +0.11 V without the gate's silicon overlayer (Caraveo-Frescas et al., Applied Physics Letters, 2012).", "limits": "There is no silicon channel, gate metal or fixed charge, and the layer was put at the interface by hand. The potentials have no explicit long-range electrostatics. PET-MAD's energies favour large dipoles more than r²SCAN's do, so it probably exaggerates differences between layers. The slab's free faces can set its gap. The melt's height is fixed by an assumed volume for each oxide, which the added thickness mostly repeats.", "note": "This is one small glass. Its step scatters from glass to glass by 0.6 to 1.2 V, depending on the layer, so only the mean of many is a prediction. A state's shares are of its weight inside VASP's PAW spheres, and another division would give other shares.", "zero_of_the_shifts": "The blank only adds HfO₂ to HfO₂, which should shift nothing, yet its vacuum step lies 0.26 ± 0.05 V from that of the stack with no layer, for an unknown cause. So the zero of these shifts is unsure by about that much, and those from the blank were mostly more negative than the measured ones.", "threshold_shift_of_all_cells_V": {"mean": -0.53, "standard_error": 0.09, "cells": 125, "mean_from_the_stack_with_no_layer": -0.276}, "r2SCAN": {"vacuum_step_hafnia_less_silica_eV": -3.439, "slab_gap_eV": 2.689, "highest_filled_state_shares": {"O": 0.95, "Si": 0.01, "Hf": 0.0, "Gd": 0.04, "C": 0.0}, "lowest_empty_state_shares": {"O": 0.15, "Si": 0.0, "Hf": 0.85, "Gd": 0.0, "C": 0.0}, "threshold_shift_V": 1.868, "largest_force_left_eV_per_angstrom": 0.248, "dopants": {"C": {"effective_coordination_number": 2.7, "oxygen_bond_angstrom": 1.26, "share_of_its_oxygens_on_Si": 0.0, "share_of_its_oxygens_on_Hf": 0.45}, "Gd": {"effective_coordination_number": 4.91, "oxygen_bond_angstrom": 2.284, "share_of_its_oxygens_on_Si": 0.56, "share_of_its_oxygens_on_Hf": 0.17}}, "Si_O_Si_bridges": 44, "oxygens_on_one_Si": 8, "O_O_bonds": 0}, "structure_from_the_learned_potentials": {"cell_angstrom": [10.5, 10.5, 30.0], "elements": "O Si Si O O Si Si O O Si O O O O O O Si Si O O O O O Si O O O O O Si O O Si Si Si O O O O O Si O Si O O Si O Si O O O O O O Si Si Si O Si O Si O O O O O Si Si Si O O O O O O O Hf O O Hf Hf O Hf O Hf O O Hf O O O Hf O O Hf O Hf O O Hf O O O O Hf O O O Hf Hf O O O Hf O Hf O Hf O O O Hf O Hf O Hf O O O Hf O O Hf O O Hf O Hf O O O Hf O O Gd O Gd Gd O O O O O C C O O O O O O O C O C Gd", "tags": "0111011010010010000011001111000001011000110100110100011000110100110110001221211212112121121222211112112222122112222121112112211212111221221121221111111111111111111111", "positions_angstrom": [[3.617, 1.126, 7.484], [9.194, 3.053, 13.363], [7.103, 1.902, 11.235], [7.976, 0.916, 10.268], [2.63, 7.328, 5.657], [5.95, 7.428, 12.927], [1.444, 1.121, 10.852], [6.095, 4.151, 5.894], [3.746, 1.215, 19.518], [1.507, 3.139, 6.28], [9.418, 0.23, 6.111], [3.832, 9.033, 10.371], [2.141, 4.634, 6.041], [0.182, 6.115, 6.103], [6.25, 2.877, 10.225], [10.441, 2.784, 5.948], [6.279, 2.517, 6.084], [1.749, 6.162, 6.433], [7.219, 9.412, 6.963], [8.988, 1.961, 8.034], [1.51, 9.994, 11.213], [0.892, 9.41, 15.96], [2.459, 2.173, 5.383], [8.832, 9.543, 7.064], [4.654, 6.52, 13.532], [5.85, 8.849, 13.606], [1.279, 7.875, 9.787], [4.154, 2.622, 13.949], [9.32, 8.074, 6.667], [2.61, 7.685, 8.753], [4.846, 8.746, 6.424], [6.202, 2.205, 7.683], [6.778, 5.261, 6.885], [9.137, 7.527, 12.692], [9.443, 6.507, 7.039], [0.086, 1.297, 9.998], [6.099, 1.135, 12.197], [1.699, 2.822, 7.875], [9.465, 6.393, 8.671], [7.808, 2.2, 5.633], [0.623, 5.238, 12.377], [5.639, 7.29, 11.316], [3.26, 8.761, 6.2], [0.449, 5.591, 10.803], [5.09, 1.649, 5.368], [9.194, 1.832, 6.409], [2.717, 1.609, 9.947], [2.881, 9.248, 11.712], [9.324, 9.931, 8.562], [9.44, 7.662, 11.087], [3.969, 6.852, 9.066], [2.619, 8.9, 7.678], [6.53, 4.688, 8.384], [2.638, 7.739, 12.227], [3.002, 6.693, 13.428], [3.077, 2.262, 8.511], [6.088, 8.315, 7.33], [6.265, 6.781, 6.84], [10.436, 6.914, 9.983], [8.188, 2.705, 12.143], [3.602, 1.123, 5.853], [1.397, 1.737, 12.306], [8.343, 5.433, 6.54], [1.749, 6.509, 8.041], [3.354, 10.159, 12.926], [10.19, 6.327, 13.261], [5.746, 3.326, 8.761], [9.22, 0.906, 9.255], [4.912, 7.834, 10.022], [5.972, 8.356, 8.963], [3.092, 10.142, 5.35], [4.138, 3.494, 8.611], [9.461, 8.075, 18.664], [0.271, 7.897, 22.626], [0.32, 9.648, 24.581], [1.462, 9.704, 20.929], [1.686, 9.646, 23.106], [4.35, 9.347, 20.124], [2.664, 5.524, 17.261], [6.934, 2.639, 23.125], [5.738, 7.856, 20.49], [5.523, 0.894, 22.636], [2.377, 2.664, 19.081], [6.775, 4.538, 18.91], [9.526, 4.39, 24.217], [1.8, 7.862, 19.106], [8.378, 9.644, 24.646], [5.532, 4.584, 20.444], [9.451, 6.153, 20.312], [8.046, 4.389, 22.838], [9.448, 9.585, 20.674], [6.934, 6.14, 23.124], [3.121, 9.644, 24.641], [8.38, 6.144, 24.646], [1.685, 2.645, 23.104], [6.617, 0.98, 15.634], [0.134, 7.915, 20.406], [6.377, 2.658, 20.835], [4.394, 6.434, 20.002], [6.938, 9.641, 23.12], [6.786, 9.629, 20.945], [9.197, 4.089, 18.641], [5.564, 2.64, 24.597], [5.519, 4.389, 22.638], [1.684, 6.146, 23.106], [2.8, 7.897, 22.822], [6.931, 7.813, 18.867], [8.049, 7.891, 22.833], [9.524, 7.892, 24.216], [10.367, 4.342, 20.532], [6.722, 6.145, 21.067], [5.52, 7.885, 22.638], [8.379, 2.639, 24.65], [9.527, 0.893, 24.215], [5.565, 6.138, 24.597], [8.137, 9.666, 19.012], [0.269, 4.395, 22.625], [10.471, 0.903, 20.537], [2.755, 9.72, 17.192], [2.384, 0.424, 15.368], [0.322, 2.646, 24.582], [7.867, 2.58, 19.191], [1.359, 2.613, 20.924], [4.268, 4.394, 24.218], [5.564, 9.642, 24.587], [8.348, 6.196, 18.556], [1.436, 6.126, 20.996], [2.803, 0.894, 22.82], [1.229, 4.417, 19.098], [4.268, 7.893, 24.218], [3.734, 4.034, 19.728], [1.279, 0.9, 18.926], [5.41, 0.702, 20.502], [2.799, 4.398, 22.822], [0.32, 6.144, 24.583], [2.609, 9.828, 19.206], [0.274, 0.899, 22.624], [4.269, 0.892, 24.217], [9.145, 0.956, 19.041], [7.929, 2.115, 17.042], [8.051, 0.892, 22.83], [2.59, 5.949, 19.304], [3.122, 2.645, 24.633], [3.122, 6.147, 24.638], [0.753, 0.274, 13.695], [2.247, 7.18, 14.763], [9.408, 3.794, 16.278], [5.202, 0.307, 13.871], [1.011, 4.734, 16.006], [7.94, 10.328, 17.0], [6.629, 0.822, 19.014], [9.216, 2.676, 20.811], [10.456, 3.844, 12.702], [2.015, 10.021, 16.164], [7.475, 0.938, 16.531], [4.42, 3.934, 12.058], [7.584, 7.052, 12.989], [8.508, 4.026, 14.463], [9.754, 8.699, 13.664], [2.345, 3.307, 17.078], [9.806, 1.803, 14.242], [2.162, 5.35, 12.916], [2.011, 4.524, 16.761], [9.098, 6.044, 16.758], [4.28, 3.285, 12.989], [0.234, 7.292, 15.341]]}, "structure_after_r2SCAN": {"cell_angstrom": [10.5, 10.5, 30.0], "elements": "O Si Si O O Si Si O O Si O O O O O O Si Si O O O O O Si O O O O O Si O O Si Si Si O O O O O Si O Si O O Si O Si O O O O O O Si Si Si O Si O Si O O O O O Si Si Si O O O O O O O Hf O O Hf Hf O Hf O Hf O O Hf O O O Hf O O Hf O Hf O O Hf O O O O Hf O O O Hf Hf O O O Hf O Hf O Hf O O O Hf O Hf O Hf O O O Hf O O Hf O O Hf O Hf O O O Hf O O Gd O Gd Gd O O O O O C C O O O O O O O C O C Gd", "tags": "0111011010010010000011001111000001011000110100110100011000110100110110001221211212112121121222211112112222122112222121112112211212111221221121221111111111111111111111", "positions_angstrom": [[3.617, 1.126, 7.484], [9.155, 3.068, 13.252], [7.029, 1.818, 11.182], [7.928, 0.859, 10.229], [2.63, 7.328, 5.657], [5.942, 7.345, 12.884], [1.432, 1.111, 10.817], [6.095, 4.151, 5.894], [3.776, 1.101, 19.281], [1.507, 3.139, 6.28], [9.418, 0.23, 6.111], [3.85, 9.027, 10.426], [2.141, 4.634, 6.041], [0.182, 6.115, 6.103], [6.244, 2.878, 10.229], [10.441, 2.784, 5.948], [6.279, 2.517, 6.084], [1.749, 6.162, 6.433], [7.219, 9.412, 6.963], [8.988, 1.961, 8.034], [1.472, 9.982, 11.203], [0.964, 9.389, 15.84], [2.459, 2.173, 5.383], [8.832, 9.543, 7.064], [4.657, 6.386, 13.44], [5.767, 8.759, 13.58], [1.283, 7.911, 9.775], [4.017, 2.606, 13.737], [9.32, 8.074, 6.667], [2.61, 7.685, 8.753], [4.846, 8.746, 6.424], [6.202, 2.205, 7.683], [6.778, 5.261, 6.885], [9.129, 7.491, 12.638], [9.443, 6.507, 7.039], [0.039, 1.295, 10.035], [5.979, 1.032, 12.087], [1.699, 2.822, 7.875], [9.465, 6.393, 8.671], [7.808, 2.2, 5.633], [0.621, 5.201, 12.282], [5.658, 7.237, 11.279], [3.26, 8.761, 6.2], [0.52, 5.61, 10.73], [5.09, 1.649, 5.368], [9.194, 1.832, 6.409], [2.708, 1.565, 9.925], [2.809, 9.167, 11.698], [9.324, 9.931, 8.562], [9.433, 7.634, 11.046], [3.969, 6.852, 9.066], [2.619, 8.9, 7.678], [6.53, 4.688, 8.384], [2.619, 7.634, 12.164], [3.011, 6.6, 13.368], [3.077, 2.262, 8.511], [6.088, 8.315, 7.33], [6.265, 6.781, 6.84], [10.451, 6.924, 9.936], [8.11, 2.545, 12.161], [3.602, 1.123, 5.853], [1.428, 1.747, 12.272], [8.343, 5.433, 6.54], [1.749, 6.509, 8.041], [3.172, 10.028, 13.005], [10.196, 6.284, 13.182], [5.746, 3.326, 8.761], [9.197, 0.9, 9.243], [4.916, 7.827, 10.014], [5.972, 8.356, 8.963], [3.092, 10.142, 5.35], [4.138, 3.494, 8.611], [9.51, 7.972, 18.399], [0.274, 7.782, 22.33], [0.322, 9.533, 24.285], [1.494, 9.594, 20.667], [1.688, 9.532, 22.81], [4.403, 9.234, 19.843], [2.801, 5.382, 17.044], [6.937, 2.525, 22.829], [5.767, 7.739, 20.199], [5.526, 0.78, 22.34], [2.428, 2.548, 18.815], [6.802, 4.412, 18.652], [9.529, 4.276, 23.921], [1.847, 7.749, 18.857], [8.381, 9.529, 24.35], [5.555, 4.475, 20.156], [9.499, 6.049, 20.047], [8.048, 4.275, 22.542], [9.495, 9.466, 20.398], [6.937, 6.026, 22.828], [3.124, 9.53, 24.345], [8.383, 6.029, 24.35], [1.688, 2.531, 22.808], [6.529, 0.881, 15.539], [0.169, 7.796, 20.112], [6.405, 2.542, 20.567], [4.445, 6.313, 19.699], [6.94, 9.527, 22.824], [6.814, 9.505, 20.682], [9.221, 3.976, 18.452], [5.567, 2.525, 24.301], [5.521, 4.274, 22.342], [1.687, 6.032, 22.81], [2.803, 7.782, 22.526], [6.986, 7.709, 18.626], [8.052, 7.777, 22.537], [9.527, 7.778, 23.92], [10.403, 4.221, 20.236], [6.742, 6.032, 20.788], [5.523, 7.77, 22.342], [8.382, 2.525, 24.354], [9.529, 0.778, 23.919], [5.568, 6.023, 24.301], [8.186, 9.542, 18.757], [0.272, 4.28, 22.329], [10.512, 0.788, 20.255], [2.895, 9.62, 16.983], [2.372, 0.531, 15.341], [0.324, 2.531, 24.286], [7.904, 2.462, 18.959], [1.387, 2.508, 20.646], [4.27, 4.279, 23.923], [5.566, 9.527, 24.291], [8.365, 6.062, 18.319], [1.466, 5.998, 20.717], [2.805, 0.779, 22.524], [1.266, 4.295, 18.81], [4.27, 7.778, 23.923], [3.746, 3.924, 19.498], [1.327, 0.785, 18.662], [5.444, 0.577, 20.218], [2.801, 4.284, 22.526], [0.323, 6.029, 24.287], [2.661, 9.717, 18.965], [0.276, 0.785, 22.328], [4.272, 0.778, 23.921], [9.175, 0.839, 18.798], [7.952, 2.0, 16.849], [8.054, 0.777, 22.534], [2.634, 5.83, 19.033], [3.125, 2.53, 24.337], [3.124, 6.032, 24.342], [0.753, 0.247, 13.626], [2.31, 7.112, 14.721], [9.517, 3.603, 16.037], [5.092, 0.239, 13.803], [1.106, 4.653, 15.789], [7.98, 10.211, 16.774], [6.672, 0.698, 18.763], [9.257, 2.548, 20.565], [10.372, 3.817, 12.484], [2.075, 10.018, 16.039], [7.466, 0.83, 16.357], [4.033, 3.719, 11.682], [7.586, 7.02, 12.97], [8.482, 4.085, 14.32], [9.761, 8.659, 13.609], [2.427, 3.18, 16.837], [9.85, 1.937, 14.264], [2.134, 5.262, 12.894], [2.109, 4.409, 16.522], [9.172, 5.922, 16.595], [4.009, 3.16, 12.692], [0.257, 7.248, 15.245]]}, "run_times": ["melt and quench of 2 cells with the learned potential PET-MAD, 64 runs (166 atoms): 3,452 to 7,091 s each on 4 vCPUs (AMD EPYC).", "r²SCAN relaxation in VASP, 126 runs (166 atoms): 1,033 to 8,499 s each on 16 vCPUs (AMD EPYC, Intel Xeon).", "HSE06 single point in VASP, 4 runs (166 atoms): 1,476 to 3,916 s each on 16 vCPUs (AMD EPYC)."]}